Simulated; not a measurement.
{"formula": "Ba2Sc2O5", "space_group": "C2/c", "property": "dielectric response", "method": {"name": "r²SCAN perturbation theory, at 0 K", "program": "dft", "known_error": "In our tests against measurements, in r²SCAN, electronic permittivities under 5, in transition metals' compounds, were typically 10% off (4 crystals), and static ones under 20 were 4% off (85, mostly measured at room temperature)."}, "notes": ["The indices and the reflectance, at normal incidence, hold well below the gap and above the vibrations, and the polarisability is by Clausius and Mossotti's relation. A single permittivity is a mean over directions, and the single index and the reflectance follow from the mean electronic permittivity. The principal indices are listed lowest first, and the birefringence is their spread.", "Tensors have x along a and y in the plane of a and b, and a Born tensor is that of the atom at its site's listed position, with a row for each direction of the field. An element's sites are numbered in the structure's order.", "The listed frequencies are harmonic, at Γ and transverse, with each degenerate set given once. Stability away from Γ wasn't calculated.", "The remaining notes are on the crystal's structure and ground state.", "The gap in r²SCAN is typically 20 to 30% too narrow, by our tests."], "caution": "The crystal's structure or ground state is in some doubt; see the notes after the results.", "values": {"static_permittivity": 16.4, "electronic_permittivity": 3.7, "ionic_permittivity": 12.7, "refractive_index": 1.92, "principal_refractive_indices": [1.883, 1.927, 1.958], "birefringence": 0.075, "reflectance_below_the_gap": 0.1, "electronic_polarisability_Å3_per_formula_unit": 17.9, "static_permittivity_tensor": [[12.7, 0, -0.1], [0, 18.9, 0], [-0.1, 0, 17.7]], "electronic_permittivity_tensor": [[3.7, 0, 0.14], [0, 3.72, 0], [0.14, 0, 3.68]], "born_charges_e": [{"site": "Ba", "mean": 2.62, "tensor": [[2.53, -0.03, 0.2], [0.07, 2.63, -0.26], [0.27, -0.25, 2.69]]}, {"site": "Sc", "mean": 3.33, "tensor": [[3.49, -0.34, 0.25], [-0.35, 3.36, 0.01], [0.24, 0.1, 3.15]]}, {"site": "O1", "mean": -2.32, "tensor": [[-1.82, -0.1, -0.23], [-0.32, -3.72, -0.06], [-0.25, -0.25, -1.43]]}, {"site": "O2", "mean": -2.42, "tensor": [[-3.49, -0.07, 0.23], [0.04, -1.93, -0.01], [0.11, 0.03, -1.84]]}, {"site": "O3", "mean": -2.33, "tensor": [[-1.9, 0, 0.16], [0, -1.56, 0], [0.25, 0, -3.53]]}, {"site": "O4", "mean": -2.41, "tensor": [[-2.42, -0.49, -0.54], [-0.63, -2.39, -0.33], [-0.57, -0.32, -2.43]]}], "infrared_active_frequencies_cm-1": [46, 51, 103, 106, 109, 110, 134, 138, 146, 150, 174, 180, 189, 215, 224, 233, 250, 262, 296, 314, 319, 351, 414, 541, 550, 580, 606, 616, 735, 757], "permittivity_that_each_adds": [0.03, 0.02, 1.22, 1.5, 1.78, 0.62, 1.24, 1.43, 0.65, 0.13, 0.04, 0.75, 0.53, 0.19, 0.11, 0.04, 0.39, 0.02, 0.01, 0.03, 0.17, 0.08, 0.21, 0.59, 0.02, 0.36, 0.31, 0.17, 0.07, 0.02], "other_optical_frequencies_cm-1": [73, 79, 88, 101, 102, 127, 155, 170, 194, 230, 238, 251, 268, 292, 350, 374, 394, 421, 589, 617, 728], "highest_polar_longitudinal_frequency_cm-1": 780}, "structure": {"cell": {"a": 9.441, "b": 8.231, "c": 8.165, "beta": 91.52}, "sites": [["Ba", "8f", 0.2419, 0.4498, 0.3106], ["Sc", "8f", 0.0325, 0.2365, 0.0173], ["O", "4a", 0, 0, 0], ["O", "4c", 0.25, 0.25, 0], ["O", "4e", 0, 0.2841, 0.25], ["O", "8f", 0.1217, 0.3466, 0.5947]], "relaxed_in": "r²SCAN", "starting_structure": "a calculated one from the Materials Project"}, "ground_state": {"method": "r²SCAN", "program": "dft", "energy_above_hull_meV_per_atom": 145, "magnetic_order": "none"}, "notes_on_the_results": {"notes": ["Of the 12.7 that the ions add to the mean permittivity, 1.78 comes from the vibration at 109 cm⁻¹ (kinetic energy 53% Ba, 35% O and 12% Sc), 1.50 from that at 106 cm⁻¹ (71% Ba and 27% O) and 1.43 from that at 138 cm⁻¹ (64% O, 25% Ba and 11% Sc). The lowest vibration that adds 0.1 or more is at 103 cm⁻¹ (64% O and 34% Ba), and adds 1.22. The polar vibrations' mean frequency, weighted by what each adds and taken over inverse squares, is 135 cm⁻¹.", "The lowest optical vibration's kinetic energy is 48% Ba, 41% O and 11% Sc, and the highest one's 97% O.", "The structure's symmetry forbids piezoelectricity.", "The remaining notes are on the crystal's structure and ground state.", "Another structure of this formula, one from the Materials Project in space group Pbam, lies 127 meV per atom below the crystal."]}, "run_times": {"this_property": ["r²SCAN DFPT Γ-point phonons, permittivity and Born charges with their ground state (18 atoms, 32 k-points, further k-points of its own for the field's response): 81 s on 16 vCPUs (Intel Xeon)."]}}